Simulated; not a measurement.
{"formula": "Cs3Rh2O4", "space_group": "Cmcm", "property": "refractive index and optical absorption", "method": {"name": "r²SCAN by independent particles, moved to HSE06's gap, without excitons, local fields, phonons or spin–orbit coupling", "program": "dft", "known_error": "We have no test on magnets, and in our tests on 54 other crystals with direct gaps over 1.2 eV, it missed the refractive index measured below the gap by 3% on average."}, "notes": ["The onsets share the error of HSE06's gap. In our one test on a magnet of a 4d or 5d metal HSE06's gap was about 2 eV wider than the measured one, and in 44 magnetic insulators of 3d metals it missed by 0.7 eV on average.", "Coordinates of k are in the reciprocal axes of the conventional cell.", "The remaining notes are on the crystal's structure and ground state.", "r²SCAN can choose the wrong magnetic order, or give one to a crystal that really has none."], "caution": "Some of these results are doubtful; see the notes after them.", "structure": {"cell": {"a": 6.565, "b": 10.421, "c": 11.266}, "sites": [["Cs", "4c", 0, 0.1211, 0.25], ["Cs", "8f", 0, 0.196, 0.5806], ["Rh", "8f", 0, 0.4581, 0.1287], ["O", "8e", 0.3027, 0, 0], ["O", "8g", 0.1989, 0.3996, 0.25]], "relaxed_in": "r²SCAN", "starting_structure": "a guess, made by putting other elements into another crystal's structure, and relaxing or resizing it with learned potentials"}, "values": {"refractive_index_at_long_wavelengths": 2.54, "electronic_permittivity": 6.99, "refractive_index_at_589_nm": 1.93, "refractive_index_at_589_nm_by_polarisation": {"along a": 2.07, "along b": 2.01, "along c": 1.7}, "birefringence_at_long_wavelengths": 1.555, "birefringence_at_589_nm": 0.368, "abbe_number": null, "onset_of_direct_absorption_at_1_per_μm_eV": 1.47, "onset_above_band_gap_eV": 0.11, "onset_of_direct_absorption_at_10_per_μm_eV": 1.54, "direct_absorption_at_589_nm_per_μm": 28, "efficiency_of_an_ideal_solar_cell_0.5_μm_thick_by_direct_absorption_percent": 29.1}, "ground_state": {"method": "r²SCAN", "program": "dft", "energy_above_hull_meV_per_atom": 5, "magnetic_order": "ferromagnetic", "kind_of_order_is_decided_in_this_method": false}, "notes_on_the_results": {"notes": ["Every transition is moved up by 1.13 eV, which makes the least direct gap 1.47 eV, as in HSE06. The band gap in HSE06 is 1.36 eV, and without phonons nothing is absorbed between the two.", "The transition across r²SCAN's least direct gap, at the zone-boundary point k = (0, 1, 0), is weak: its Kane energy 2|p|²/m is 0.28 eV, as a mean over polarisations (0.00 along a, 0.00 along b and 0.84 along c). The first transition at that point whose mean Kane energy is 1 eV or more lies 3.00 eV higher. But absorption is strong just above that gap, so the transition across the least direct gap doesn't describe the edge.", "Some polarisation reaches 1 per μm at 1.47 eV, and at 1.73 eV all of them do, a spread of 0.26 eV. By axis, it is first reached at 1.65 eV along a, 1.73 eV along b and 1.47 eV along c.", "Up to 8 eV, the mean ε₂, smoothed by 0.1 eV, has 7 peaks, of which the lowest in energy and the most prominent are 14 at 1.8 eV, 4.3 at 6.3 eV, 5.2 at 6.9 eV and 4.3 at 7.9 eV.", "Light of 589 nm lies above the direct gap, so the index there is the real part of a complex one, which we haven't tested and which can change fast with the wavelength. The mean index doesn't rise from 656 nm to 486, where it is 2.44 and 1.70, so it has no Abbe number.", "The mean indices, the absorption, its onsets and the efficiency are from n and k averaged over the three principal polarisations, whose permittivities are the eigenvalues of the complex tensor. The electronic permittivity is the mean of those eigenvalues in the static limit, and so needn't be the mean index squared. At 589 nm the three polarisations have indices of 1.70, 2.01 and 2.07, and coefficients 4πk/λ of 72, 10 and 1.8 per μm. Where the polarisations differ much, a real film or powder can be far from their mean, depending on its grains' size and orientation. Strong transitions at lower photon energies push at least one polarisation's ε₁ near or below zero there. Local fields and those transitions' lifetimes would move and weaken that resonance, so the values at this wavelength are only rough.", "Sunlight (AM1.5G) offers 34.3 mA/cm² above the band gap of 1.36 eV, of which a film 500 nm thick on a mirror, with no reflection at its front, absorbs 29.8 by direct transitions. With only the radiative loss of a perfect absorber with that gap, a film's efficiency would be 29.1%. That is as uncertain as the absorption near the edge.", "At photon energies where a polarisation has a negative ε₁ and an ε₂ under 0.05, it reflects light and hardly absorbs it, so its k counts as zero in the absorption, the onsets and the efficiency.", "The shift exceeds the gap that it corrects, so the strength of the absorption near the edge is uncertain. Where that absorption is strong, the index is uncertain too, even at long wavelengths. In a magnet one shift for all transitions is crude, and those within an ion's own shell, which colour many such crystals, are missing.", "HSE06 can hold up moments and open a false gap in a compound of a 4d or 5d metal that is really a metal, as many ruthenates and molybdates are.", "The remaining notes are on the crystal's structure and ground state.", "The magnetic order is undecided, since the lowest states are too close to rank with confidence.", "Without a U, the gap in r²SCAN of a compound with moments on an open d shell can be several times too narrow.", "The ground state leaves out spin–orbit coupling, which is strong on Rh, and can change or remove the moments, and with them the order and any gap."]}, "run_times": {"this_property": ["HSE06 single point with band energies, 2 runs (18 atoms, 24 k-points, bands at 4 k-points, spin-polarised): 79 to 88 s each on 16 vCPUs.", "PBEsol+U single point, 3 runs (18 atoms, 12 k-points, spin-polarised): 19 to 22 s each on 4 vCPUs (Intel Xeon), summing to 63 s.", "PBEsol+U search for the lowest filling of the orbitals (18 atoms, 12 k-points, spin-polarised, light settings): 7.2 min on 4 vCPUs (Intel Xeon).", "PBEsol+U single point, 2 runs (18 atoms, 12 k-points, spin-polarised): 1.7 to 1.9 min each on 4 vCPUs (Intel Xeon).", "r²SCAN single point with independent-particle optics (18 atoms, 108 k-points, 181 bands, k·p interpolation between the k-points, spin-polarised): 42 s on 16 vCPUs (AMD EPYC).", "r²SCAN single point with independent-particle optics (18 atoms, 108 k-points, 1 k-point for the optics, 43 empty bands, spin-polarised): 48 s on 16 vCPUs (Intel Xeon).", "Together these used 1.9 vCPU-hours."]}}